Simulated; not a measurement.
{"formula": "Rb2PtH4", "space_group": "P4_2/mnm", "property": "lattice thermal conductivity", "of": {"temperature_K": 600}, "method": {"name": "the phonons' Boltzmann equation with three-phonon, four-phonon and isotope scattering, and wave-like tunnelling between branches, on forces from r²SCAN", "program": "The DFT code, phono3py 4.13 and FourPhonon 1.3, with our own scripts for the force constants", "known_error": "In our tests near 300 K, some in PBEsol, crystals that were too anharmonic for this method or had imaginary modes came out at 0.3 to 4 times the measured value."}, "notes": ["The crystal is taken as perfectly ordered, and any mixing of its elements on one kind of site, as in a solid solution, would usually lower the conductivity, and greatly if their masses differ widely.", "Wavevectors q are in the reciprocal axes of the conventional cell.", "The values leave out spin–orbit coupling.", "The remaining notes are on the crystal's structure and ground state.", "The gap in r²SCAN is typically 20 to 30% too narrow, by our tests.", "With spin–orbit coupling a gap in r²SCAN is usually too narrow, so it needn't be nearer the real one than the gap without."], "caution": "Some of these results are doubtful; see the notes after them.", "structure": {"cell": {"a": 5.866, "c": 8.422}, "sites": [["Rb", "4d", 0, 0.5, 0.25], ["Pt", "2a", 0, 0, 0], ["H", "4e", 0, 0, 0.1957], ["H", "4f", 0.1988, 0.1988, 0]], "relaxed_in": "r²SCAN", "starting_structure": "a calculated one from the Materials Project"}, "values": {"conductivity_W_per_m_K": null}, "ground_state": {"method": "r²SCAN", "program": "dft", "energy_above_hull_meV_per_atom": 0, "magnetic_order": "none"}, "notes_on_the_results": {"notes": ["The conductivity isn't settled, since in displacements as large as thermal motion's at 600 K the cubic forces are 31.3% of the harmonic ones, and we trust force constants of the lattice at rest only up to 30%. The fitted force constants give no imaginary phonon.", "The calculation gives its phonons a mean width of 34.6% of their frequencies, counting none as over 100%, which is too wide for the method, whose limit is 8%. That width may be the method's error, since the crystal has stiff bonds, with phonons up to 2073 cm⁻¹, and where such bonds swing, as in a molecular ion, this method can overstate four-phonon scattering. Without four-phonon scattering, whose calculated rates are unsure once they are so high, the mean width would be 4.6%. The solution itself came to 1.70 W/(m K), as a mean over directions. That and the figures below may be far off, and count as no values. In our tests, crystals that were too anharmonic mostly came out at 0.4 to 0.9 times their measured conductivities, but CuI at 4 times. The force constants were fitted to the forces in 72 randomly displaced supercells, with Born charges found by perturbation theory with r²SCAN.", "By direction, the solution came to 1.50 W/(m K) in the plane of a and b, and 2.11 along c.", "The heat capacity is 1.55 MJ/(m³ K). In displacements as large as classical thermal motion's, the cubic forces are 31% of the harmonic ones. The strongest bonds set that figure, which says little of a loosely held atom. Over all the modes, most of which carry little heat, the phonons' widths are on average 34.6% of their frequencies, and would be 4.6% without four-phonon scattering. Four-phonon collisions make 25% of the scattering of those that carry the heat.", "Half of the heat is carried by phonons below 31 cm⁻¹, and nine tenths below 62, in a spectrum that reaches 2073 and whose widest gap runs from 872 to 1646. Half is carried by free paths of over 6.9 nm, in modes that hold 2.2% of the heat capacity. Half is carried by phonons that are faster than 1.3 km/s, and half by those that live longer than 5.1 ps. These medians follow whichever modes still carry the heat, so more scattering can raise them.", "By frequency, in steps of 10 cm⁻¹ from zero, the shares of the heat are 10, 19, 19, 22, 14, 4, 4 and 3%, with 4% above 80. By branch, counted from the lowest at each wavevector, the first 6 carry 23, 26, 22, 8, 8 and 1%, and the other 36 together 12%.", "These are the 8 modes with the largest shares of the heat on this mesh of 567 wavevectors, each with its number of equivalent wavevectors, its frequency, speed and lifetime, and their joint share: branch 2 at q = (1/9, 0, 0), ×4, 9 cm⁻¹, 1.3 km/s, 150 ps, 8.1%; branch 3 at q = (0, 0, 1/7), ×2, 13 cm⁻¹, 2.3 km/s, 45 ps, 3.0%; branch 2 at q = (1/9, 0, 1/7), ×8, 11 cm⁻¹, 1.3 km/s, 34 ps, 2.6%; branch 1 at q = (1/9, 1/9, 1/7), ×8, 13 cm⁻¹, 1.3 km/s, 28 ps, 2.0%; branch 1 at q = (1/9, 0, 1/7), ×8, 11 cm⁻¹, 1.3 km/s, 26 ps, 2.0%; branch 3 at q = (1/9, 1/9, 1/7), ×8, 25 cm⁻¹, 2.3 km/s, 8.1 ps, 1.9%; branch 3 at q = (1/9, 1/9, 0), ×4, 22 cm⁻¹, 2.4 km/s, 13 ps, 1.9%; branch 3 at q = (2/9, 1/9, 1/7), ×16, 36 cm⁻¹, 2.2 km/s, 4.5 ps, 1.6%. The modes nearest Γ also stand for the longer waves that the mesh misses, so their shares, and those of the lowest frequencies, depend on the mesh. The four-phonon rates are sampled at random, so the lifetime and share of a mode that is scattered mostly that way can be far off.", "It would be 22% higher without four-phonon scattering, the same with one isotope of each element, and 1% lower by relaxation times, which treat every collision as resisting the flow. Tunnelling between modes gives 62% of it, or 1.1 W/(m K), which is left out of the shares of the heat above. Our own correction for the longest sound waves, which phono3py's mesh samples poorly, gives 4% of the conductivity. In grains of 100 nm, whose walls scatter every phonon, it is 1.60 W/(m K), or 94% as much. That includes 1.1 W/(m K) of tunnelling, which was calculated again with the walls' scattering added to the modes' widths. Of the heat in those grains, tunnelling aside, half is carried below 34 cm⁻¹ and nine tenths below 66, and the lowest three branches carry 66%. With tunnelling, the conductivity within such a grain is 1.38 W/(m K) along a, 1.38 along b and 2.03 along c. Tunnelling isn't calculated again for the mean values without four-phonon scattering and with one isotope of each element, but is held at 1.1 W/(m K).", "By the fitted force constants, the lowest optical mode at Γ is 47 cm⁻¹, moving the atoms mostly perpendicular to c, with 75% of its kinetic energy on Pt and 23% on Rb; and the lowest mode of the waves that double the cell, at Z, is 22 cm⁻¹, moving the atoms mostly perpendicular to c, with 53% of its kinetic energy on Rb and 46% on Pt. Under 40 cm⁻¹ the fit can be off by tens of cm⁻¹, and can hide a weak instability. A mode can be low because its atoms are heavy, so these shares needn't show which atom is held most loosely.", "At 600 K its phonons are strongly damped. Heat then also shifts their frequencies, which is left out, and can change the value by a third or more. The widths and the four-phonon share may be too high, and the conductivity too low, since the crystal has stiff bonds, with phonons up to 2073 cm⁻¹, and where such bonds swing, as in a molecular ion, this method can overstate four-phonon scattering. Hydrogen's zero-point motion is large, and its effect on the force constants is left out. In our test, r²SCAN gave LiH 1.5 times its measured conductivity, and NaH 3 times a pressed pellet's.", "A separate calculation of its harmonic spectrum, by frozen waves, found no imaginary mode at its own wavevectors."]}, "run_times": {"this_property": ["Drawing of randomly displaced supercells: 1 s on 4 vCPUs (Intel Xeon).", "r²SCAN single point, 74 runs: from 7 s (42 atoms, 2×2×2 k-mesh) to 16 s (70 atoms, 12 k-points) on 16 vCPUs (AMD EPYC), summing to 12 min.", "r²SCAN single point, 2 runs (42 atoms, 6 k-points): 18 to 19 s each on 4 vCPUs (AMD EPYC).", "r²SCAN DFPT permittivity and Born charges with their ground state (14 atoms, 36 k-points, further k-points of its own for the field's response): 8 s on 16 vCPUs (AMD EPYC).", "phono3py and FourPhonon, phonon Boltzmann transport with three-phonon scattering and randomly sampled four-phonon processes, after a fit of force constants to given forces (14 atoms, 567 three-phonon q-points): 2.9 min on 16 vCPUs (AMD EPYC).", "Together these used 4.1 vCPU-hours."]}}